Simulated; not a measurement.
{"formula": "Li4CrSnO6", "space_group": "C2", "property": "relaxed structure and formation energy", "method": {"name": "r²SCAN+U (U = 1 eV on Cr)", "program": "dft", "known_error": "On oxides and halides with a U in our tests, it missed measured formation enthalpies by 0.03 eV per atom and volumes by 1% on average. Its competing phases and elements may have used any of our builds. Put on one zero, their energies agreed within 0.13 meV per atom in nine of ten, but about one magnetic run in fifty ended in another state."}, "notes": ["A learned potential took the relaxation's first steps, and DFT finished it. No distortion of lower symmetry was looked for, except any that an order of spins or orbitals brings, so the crystal may be unstable against one.", "The values with spin–orbit coupling rest on a further run, with no atom moved and the spins started along c. All the others leave it out.", "The hull is built from a list of measured and predicted phases of these elements, in the same method. Most of those were relaxed by a learned potential and then loosely by DFT, which in a few left the potential's cell as it was.", "The energies of the metals with a U, and of O₂, F₂ and Cl₂, each have a shift that is fitted to measured formation enthalpies.", "A label such as Li1 counts that element's sites, in the structure's order.", "The formation energy is relative to bcc Li, Cr's fitted energy, grey Sn and O₂'s fitted energy.", "Our list of phases has no other structure of this formula, so none was compared.", "r²SCAN+U can choose the wrong magnetic order, or give one to a crystal that really has none."], "caution": "Some of these results are doubtful; see the notes after them.", "structure": {"cell": {"a": 5.162, "b": 8.905, "c": 5.115, "beta": 109.36}, "sites": [["Li", "2a", 0, 0, 0], ["Li", "2a", 0, 0.3014, 0], ["Li", "2a", 0, 0.6835, 0], ["Li", "2b", 0, 0.8246, 0.5], ["Cr", "2b", 0, 0.1576, 0.5], ["Sn", "2b", 0, 0.4971, 0.5], ["O", "4c", 0.2188, 0.3231, 0.73], ["O", "4c", 0.2343, 0.0184, 0.729], ["O", "4c", 0.2403, 0.1572, 0.2686]], "relaxed_in": "r²SCAN+U (U = 1 eV on Cr)", "before_relaxation": {"source": "a calculated one from the Open Quantum Materials Database", "space_group": "C2", "cell": {"a": 5.172, "b": 8.915, "c": 5.118, "beta": 109.51}, "sites": [["Li", "2a", 0, 0, 0], ["Li", "2a", 0, 0.3078, 0], ["Li", "2a", 0, 0.6831, 0], ["Li", "2b", 0, 0.8283, 0.5], ["Cr", "2b", 0, 0.1609, 0.5], ["Sn", "2b", 0, 0.4997, 0.5], ["O", "4c", 0.223, 0.3247, 0.7335], ["O", "4c", 0.2357, 0.0175, 0.7333], ["O", "4c", 0.2399, 0.1607, 0.266]]}}, "values": {"formation_energy_eV_per_atom": -2.158, "energy_above_hull_meV_per_atom": 36, "band_gap_eV": 0.92, "gap_is_direct": false, "least_direct_gap_eV": 0.94, "density_g_per_cm3": 4.41, "volume_Å3_per_atom": 9.24, "magnetic_order": "ferromagnetic", "kind_of_order_is_decided_in_this_method": false, "net_moment_μB_per_formula_unit": 2.0, "formation_energy_with_spin_orbit_eV_per_atom": -2.156, "band_gap_with_spin_orbit_eV": 0.92, "dimensions_of_bonding": 3, "is_polar": true, "nearest_neighbours_Å": {"Cr–O": 1.85, "Li–O": 1.99, "Sn–O": 2.04}, "neighbours": {"Li1, Li3 and Li4": "6 O at 2.06 to 2.27 Å [LiO₆ octahedron, uneven bonds, angles 77 to 106°]", "Li2": "6 O (2 at 1.99, 2 at 2.06 and 2 at 2.51 Å) [LiO₆ octahedron, uneven bonds, angles 79 to 100°]", "Cr": "6 O (2 at 1.85, 2 at 1.98 and 2 at 1.99 Å) [CrO₆ octahedron, angles 84 to 96°]", "Sn": "6 O (4 at 2.04 and 2 at 2.09 Å) [SnO₆ octahedron, angles 80 to 95°]", "O1 and O3": "1 Cr at 1.98 to 1.99 Å, 1 Sn at 2.04 Å and 4 Li at 1.99 to 2.27 Å", "O2": "1 Cr at 1.85 Å, 1 Sn at 2.09 Å and 4 Li (3 at 2.13 to 2.21 and 1 at 2.51 Å)"}, "shortest_distances_of_other_pairs_Å": {"Li–Li": 2.68, "Li–Cr": 2.86, "Li–Sn": 2.92, "Cr–Sn": 2.95}, "lowest_mixture_of_other_formulas": [{"formula": "Li2SnO3", "space_group": "C2/c", "share_of_atoms": 0.5, "formation_energy_eV_per_atom": -2.135}, {"formula": "Li3CrO4", "space_group": "Pmn2_1", "share_of_atoms": 0.333, "formation_energy_eV_per_atom": -2.174, "structure_is_from": "the Materials Project"}, {"formula": "LiCrO2", "space_group": "R-3m", "share_of_atoms": 0.167, "formation_energy_eV_per_atom": -2.41, "structure_is_from": "the Materials Project"}], "energy_above_that_mixture_meV_per_atom": 36}, "notes_on_the_results": {"notes": ["Another state ties with parallel spins, which are shown by convention.", "Through their 6 O, Li1 to Li3 each share edges with 8 Li, 2 Cr and 2 Sn, and corners with 2 Li (Li–O–Li 170 to 173°), 2 Cr and 2 Sn. Through its 6 O, Li4 shares edges with 6 Li, 3 Cr and 3 Sn, and corners with 6 Li (Li–O–Li 170 to 173°). Through its 6 O, Cr shares edges with 9 Li and 3 Sn, and corners with 6 Li. Through its 6 O, Sn shares edges with 9 Li and 3 Cr, and corners with 6 Li.", "The relaxed crystal is itself among the listed phases, one from OQMD.", "The magnetic order is undecided, since the lowest states are too close to rank with confidence.", "The gap depends on the order: in r²SCAN+U and on the same k-points, another state, with opposed spins and no net moment, has a gap that is 0.20 eV wider.", "Occupations of the d shells' natural orbitals, out of 1 for each spin, with U = 1 eV on Cr: Cr, majority 0.98 × 2, 0.44, 0.37, 0.33 and minority 0.34, 0.32, 0.19, 0.14 × 2.", "The electrons with a U may settle in several states, and this is the lowest that a search found in this cell.", "The band gap is indirect, from a point near k = (0.53, 0.06, −0.6) to the zone-boundary point k = (0, 1, 0). Both edges of the gap belong to the majority spin. The least direct gap within one spin lies at a point near k = (0.53, 0, −0.58). Here k is in the reciprocal axes of the conventional cell.", "In our tests on oxides of tetravalent or pentavalent Cr, so narrow a gap in r²SCAN with a U was typically a quarter of HSE06's. So it may be several times too narrow, though the only one that we could set against measurement was too wide."]}, "run_times": {"relaxation_and_ground_state": ["The learned potential PET-OMat, first guess at the structure, which DFT may not use (12 atoms): 8 s on 4 vCPUs (AMD EPYC).", "r²SCAN+U single point, 8 runs (12 atoms): from 13 s (60 k-points, spin-polarised, light settings) to 34 s (192 k-points, spin-polarised, light settings) on 4 vCPUs (Intel Xeon), summing to 3.3 min.", "r²SCAN+U single point, 10 runs (spin-polarised): from 8 s (24 atoms, 96 k-points, light settings) to 65 s (24 atoms, 256 k-points) on 16 vCPUs, summing to 3.4 min.", "r²SCAN+U search for the lowest filling of the orbitals, 2 runs (12 atoms, 3×3×3 k-mesh, spin-polarised, light settings): 14 to 81 s each on 4 vCPUs (Intel Xeon).", "r²SCAN+U relaxation (12 atoms, 192 k-points, spin-polarised, 8 steps): 13 s on 16 vCPUs (AMD EPYC).", "r²SCAN+U single point with band energies, 3 runs (12 atoms, 8×8×8 k-mesh, spin-polarised): from 18 s (bands at 39 k-points) to 21 s (bands at 26 k-points) on 16 vCPUs, summing to 59 s.", "r²SCAN+U single point with band energies (12 atoms, 5×5×5 k-mesh, bands at 17 k-points, spin-polarised): 37 s on 4 vCPUs (Intel Xeon).", "r²SCAN+U+SOC single point with band energies (12 atoms, 5×5×5 k-mesh, bands at 17 k-points): 32 s on 16 vCPUs (Intel Xeon).", "Together these used 1.7 vCPU-hours."]}}